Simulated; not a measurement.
{"formula": "KTl2UCl8", "space_group": "P2/m", "property": "relaxed structure and formation energy", "method": {"name": "r²SCAN+rVV10", "program": "dft", "known_error": "On compounds of Pa to Cm in our tests, with or without rVV10, it missed over 50 measured formation enthalpies by 0.07 to 0.08 eV per atom and 147 volumes by 2.2% on average. Its competing phases and elements may have used any of our builds. Put on one zero, their energies agreed within 0.13 meV per atom in nine of ten, but about one magnetic run in fifty ended in another state."}, "notes": ["A learned potential took the relaxation's first steps, and DFT finished it. No distortion of lower symmetry was looked for, except any that an order of spins or orbitals brings, so the crystal may be unstable against one.", "The values with spin–orbit coupling rest on a further run, with no atom moved and the spins started along c. All the others leave it out. With Pa to Cm we haven't tested the coupling's effect on the formation energy against measurement, and it can differ much between functionals and between programs.", "The hull is built from a list of measured and predicted phases of these elements, in the same method. Most of those were relaxed by a learned potential and then loosely by DFT, which in a few left the potential's cell as it was.", "In our tests the cohesive energies of Th to Cm missed by up to 1 eV per atom.", "Without spin–orbit coupling, which lowers free atoms of Tl, Pb, Bi and Po, the cohesive energy is too high.", "A label such as Cl1 counts that element's sites, in the structure's order.", "The formation energy is relative to bcc K, hcp Tl, α-U and Cl₂ molecules.", "Our list of phases has no other structure of this formula, so none was compared.", "A partly filled 5f shell has several states in r²SCAN, and a calculation can end in one that is up to 0.1 eV per atom above the lowest, with another gap and another ranking of the magnetic orders. In our tests against measurement, r²SCAN bound uranium's fluorides and chlorides too strongly, by 0.06 to 0.24 eV per atom, and most at its highest valences.", "The moments on uranium are the spins alone, without the orbital moment, which opposes the spin and is usually as large or larger. The real moments on uranium, and their order, may be quite different, or they may vanish.", "Uranium has no stable isotope, so this crystal is radioactive.", "r²SCAN+rVV10 can choose the wrong magnetic order, or give one to a crystal that really has none."], "caution": "Some of these results are doubtful; see the notes after them.", "structure": {"cell": {"a": 5.828, "b": 9.322, "c": 7.517, "beta": 106.31}, "sites": [["K", "1a", 0, 0, 0], ["Tl", "2l", 0.5, 0.2286, 0.5], ["U", "1b", 0, 0.5, 0], ["Cl", "2m", 0.5235, 0, 0.2477], ["Cl", "2n", 0.4236, 0.5, 0.199], ["Cl", "4o", 0.067, 0.3017, 0.7856]], "relaxed_in": "r²SCAN+rVV10", "before_relaxation": {"source": "a calculated one from the Alexandria database", "space_group": "P2/m", "cell": {"a": 7.043, "b": 9.337, "c": 7.282, "beta": 92.52}, "sites": [["K", "1a", 0, 0, 0], ["Tl", "2l", 0.5, 0.2309, 0.5], ["U", "1b", 0, 0.5, 0], ["Cl", "2m", 0.3349, 0, 0.2806], ["Cl", "2n", 0.3103, 0.5, 0.1855], ["Cl", "4o", 0.1256, 0.3049, 0.7919]]}}, "values": {"formation_energy_eV_per_atom": -1.756, "energy_above_hull_meV_per_atom": 65, "cohesive_energy_eV_per_atom": 3.6, "band_gap_eV": 1.14, "gap_is_direct": false, "least_direct_gap_eV": 1.17, "density_g_per_cm3": 4.11, "volume_Å3_per_atom": 32.67, "magnetic_order": "ferromagnetic", "kind_of_order_is_decided_in_this_method": false, "net_moment_μB_per_formula_unit": 1.0, "formation_energy_with_spin_orbit_eV_per_atom": -1.738, "band_gap_with_spin_orbit_eV": 1.05, "dimensions_of_bonding": 3, "is_polar": false, "nearest_neighbours_Å": {"U–Cl": 2.5, "Tl–Cl": 2.88, "K–Cl": 3.1}, "neighbours": {"K": "8 Cl (2 at 3.10, 4 at 3.32 and 2 at 3.75 Å)", "Tl": "4 Cl (2 at 2.88 and 2 at 3.34 Å, the nearest two 85° apart) [TlCl₄, with angles of 82, 85, 98 and 170°; 2 more Cl at 3.47 Å]", "U": "6 Cl (2 at 2.50 and 4 at 2.55 Å) [UCl₆ octahedron, angles 86 to 94°]", "Cl1": "2 Tl at 2.88 Å and 2 K at 3.10 and 3.75 Å", "Cl2": "1 U at 2.50 Å and 2 Tl at 3.34 Å", "Cl3": "1 U at 2.55 Å and 1 K at 3.32 Å"}, "lowest_mixture_of_other_formulas": [{"formula": "KUCl6", "space_group": "C2/c", "share_of_atoms": 0.667, "formation_energy_eV_per_atom": -2.124, "structure_is_by_analogy": true}, {"formula": "TlCl", "space_group": "Pm-3m", "share_of_atoms": 0.333, "formation_energy_eV_per_atom": -1.214, "structure_is_from": "the Materials Project"}], "energy_above_that_mixture_meV_per_atom": 65}, "notes_on_the_results": {"notes": ["Another state ties with parallel spins, which are shown by convention.", "The lowest orders that were compared lie within 1 meV per magnetic atom of each other, so in this method the crystal would order only below about 10 K, if at all, unless other pairs of spins couple more strongly.", "The crystal's relaxation moved far from the starting structure.", "Through its 4 Cl, Tl shares edges with 2 Tl, and corners with 2 U. Through its 6 Cl, U shares corners with 4 Tl. That count leaves out K.", "The crystal's strongest bonds, judged by their lengths, formed layers before its relaxation, and now form a three-dimensional network. A bond that joins them, K–Cl, has shortened from 5.19 to 3.75 Å.", "The magnetic order is undecided, since the lowest states are too close to rank with confidence.", "The gap depends on the order: in r²SCAN+rVV10 and on the same k-points, another state, with opposed spins and no net moment, has a gap that is 0.05 eV wider.", "The band gap runs from the top of the valence bands at the zone-boundary point k = (0, 0.5, 0.5) in the minority spin to the bottom of the conduction bands at the zone-boundary point k = (0.5, 0.5, −0.5) in the other. The least direct gap within one spin lies at the zone-boundary point k = (0.5, 0.5, −0.5). r²SCAN puts the filled 5f levels of uranium too high and the empty ones too low, so the real gap may be much wider than r²SCAN's, as it was by 1.5 to 2 eV in our tests of three dioxides. Here k is in the reciprocal axes of the conventional cell."]}, "run_times": {"relaxation_and_ground_state": ["The learned potential PET-OMat, first guess at the structure, which DFT may not use (12 atoms): 7 s on 4 vCPUs (AMD EPYC).", "r²SCAN+rVV10 single point, 5 runs (12 atoms): from 18 s (24 k-points, light settings) to 45 s (24 k-points, spin-polarised) on 4 vCPUs (Intel Xeon), summing to 2.9 min.", "r²SCAN+rVV10 single point, 13 runs (spin-polarised, light settings): from 10 s (24 atoms, 12 k-points) to 34 s (24 atoms, 36 k-points) on 16 vCPUs (Intel Xeon), summing to 3.9 min.", "r²SCAN+rVV10 relaxation, 5 runs (spin-polarised): from 46 s (12 atoms, 96 k-points, 2 steps) to 7.3 min (12 atoms, 24 k-points, 27 steps) on 16 vCPUs, summing to 13 min.", "r²SCAN+rVV10 single point with band energies, 3 runs (12 atoms, spin-polarised): from 7 s (20 k-points, bands at 18 k-points) to 40 s (96 k-points, bands at 76 k-points) on 16 vCPUs, summing to 76 s.", "r²SCAN+rVV10+SOC single point with band energies (12 atoms, 20 k-points, bands at 18 k-points): 31 s on 16 vCPUs (Intel Xeon).", "Together these used 5.1 vCPU-hours."]}}